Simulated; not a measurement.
{"formula": "Ag3TeSe2", "space_group": "P2_1/m", "property": "optical response and colour of a metal", "method": {"name": "r²SCAN+rVV10", "program": "dft", "known_error": "In our tests on 21 metals, its reflectance near 633 nm missed the measured one by 4 percentage points in the median, but by 19 to 28 in copper, TiN and AuAl₂, and in an earlier test by 38 in VN."}, "notes": ["The spectrum is that of independent particles, without local fields or spin–orbit coupling. The free electrons' damping isn't calculated, but taken as 0.1 eV. The transitions between bands are smeared by 0.1 eV, and their lifetimes, which would smooth peaks and dips, are left out.", "r²SCAN+rVV10 puts the filled d bands of Ag too high, so any transitions from them begin too low, in a true metal by some tenths of an eV.", "The lowest plasmon is taken as the first energy at which ε₁ rises through zero with an ε₂ under 2, or under 5 if that zero is sharp. The strongest peak of energy loss can lie far higher. Over 8 eV ε₁ often grazes zero, so the plasmon can be many eV wide, and another zero could have counted. Its energy hasn't been tested against measurement."], "values": {"unscreened_plasma_energy_of_free_electrons_eV": 2.49, "least_unscreened_plasma_energy_over_polarisations_eV": 1.36, "polarisation_of_plasmon_and_onset": "in the direction in which the crystal conducts best", "lowest_plasmon_eV": 13.17, "interband_onset_eV": null, "reflectance_percent": {"450 nm": 33, "550 nm": 31, "633 nm": 28, "650 nm": 28}, "permittivity_at_633_nm": {"ε1": 3.5, "ε2": 11}, "dip_in_reflectance": {"wavelength_nm": 640, "reflectance_percent": 28}, "interband_ε2": {"0.5 eV": 29, "0.75 eV": 22, "1 eV": 13, "1.25 eV": 9.8, "1.5 eV": 8.7, "2 eV": 10, "3 eV": 4.8, "5 eV": 8.0}, "colour_CIELAB": {"L*": 62, "a*": -3, "b*": -4, "C*": 5}, "sunlight_absorbed_by_an_opaque_piece_percent": 59, "daylight_through_a_10_nm_film_percent": 58, "width_of_hyperbolic_range_eV": 0.0, "absorption_of_a_small_sphere_in_water_um2_per_um3": {"400 to 700 nm": 12, "700 to 1350 nm": 15}, "mean_interband_ε2_from_800_to_2500_nm": 16}, "structure": {"cell": {"a": 7.438, "b": 4.438, "c": 9.333, "beta": 108.77}, "sites": [["Ag", "2e", 0.0415, 0.25, 0.1105], ["Ag", "2e", 0.0646, 0.25, 0.4381], ["Ag", "2e", 0.4417, 0.25, 0.9015], ["Te", "2e", 0.7084, 0.25, 0.517], ["Se", "2e", 0.7249, 0.25, 0.1974], ["Se", "2e", 0.7584, 0.25, 0.8151]], "relaxed_in": "r²SCAN+rVV10", "starting_structure": "a calculated one from the Alexandria database"}, "ground_state": {"method": "r²SCAN+rVV10", "program": "dft", "energy_above_hull_meV_per_atom": 68, "magnetic_order": "none"}, "notes_on_the_results": {"notes": ["A reflectance is a flat surface's at normal incidence, and the colour is that of its mirror reflection in daylight. They and ε are means over polarisations. The film is free-standing, and the sunlight is AM1.5G. The sphere is far smaller than the wavelength, and a value for a range is a mean over photon energy. The dip is the lowest clear local minimum from 390 to 750 nm, and its place is only rough.", "The crystal is so anisotropic that the film is calculated from the whole tensor of ε, and not from its mean. The film's value is the daylight that passes through flat grains which are much wider than the wavelength, averaged over all their orientations, for unpolarised light that falls face on. A single crystal 10 nm thick would pass 43 to 75%, depending on its orientation. A film whose grains are far smaller than its thickness would pass 49%, by Bruggeman's effective medium. We haven't tested either model of the grains against a measured film, and grains of a size between them can give a value outside both.", "The free electrons' plasma energy is 2.49 eV (3.6 along b, 1.9 along c and 1.4 perpendicular to the bc plane). The plasmon is given for light polarised in the direction in which the crystal conducts best. That polarisation's ε₁ first rises through zero at 1.74 eV, but with an ε₂ of 2.4 that is too damped to count as a plasmon. With such a loss a zero counts only if its width is under a fifth of its energy, and this one's width is 0.69 eV. The lowest zero that is sharp, or has little loss, is the plasmon at 13.17 eV.", "Up to 8 eV, the mean ε₂ of the transitions between bands has a local peak of 8.3 at 5.2 eV. For light polarised in the direction in which the crystal conducts best, the ε₂ of the transitions between bands is already over 1 at 0.3 eV, the lowest energy that is looked at, so no onset is given. A clear window, in which it stays under 1 just above the plasmon, is looked for only where the plasmon lies under 5 eV.", "At 633 nm, by axis, ε is 1.7 + 1.9i along b, 3.8 + 8.6i at 12° from a and 5.0 + 22i at 31° from c. Depending on the polarisation, the reflectance runs from 10 to 56%, a contrast of 46 points.", "Between 0.5 and 5 eV, a small sphere of it in water absorbs with its most prominent peak at 1.51 eV, where its cross-section for each volume is 22 μm² per μm³ and ε is −2.4 + 3.2i for the polarisation that absorbs most. By 5 eV that cross-section has risen further, to 42. The sphere's plasmon needs ε₁ near −3.5 and a small ε₂.", "From 4.67 eV to 7.20 eV, ε₁ is negative for one polarisation and positive for another, and that is the widest of several such stretches. But to count as hyperbolic it has to be larger in size than ε₂ in both, and no such range is 0.05 eV wide. Within that stretch it comes nearest at 5.66 eV, where ε is −1.3 + 6.5i nearly perpendicular to the ab plane and 1.7 + 8.5i at 7° from a.", "The remaining notes are on the crystal's structure and ground state.", "The crystal's relaxation began in space group P-1 with 12 atoms in the primitive cell, and ended within 0.03 Å of the higher symmetry of space group P2_1/m."]}, "run_times": {"this_property": ["r²SCAN+rVV10 single point with independent-particle optics (12 atoms, 200 k-points, 100-point k-mesh for the optics, 188 bands, k·p interpolation between the k-points): 85 s on 16 vCPUs (AMD EPYC)."]}}